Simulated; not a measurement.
{"formula": "Ga2PoSe4", "space_group": "I4/m", "property": "relaxed structure and formation energy", "method": {"name": "r²SCAN+rVV10", "program": "our DFT code", "known_error": "On compounds with a large volume per atom in our tests, it missed measured formation enthalpies by 0.06 eV per atom and volumes by 1.7% on average."}, "notes": ["A learned potential took the relaxation's first steps, and DFT finished it. No distortion of lower symmetry was looked for, except any that an order of spins or orbitals brings, so the crystal may be unstable against one.", "The values with spin–orbit coupling rest on a further run, with no atom moved. All the others leave it out. In our tests on six compounds, our DFT code and VASP differed by 0.01 eV per atom on average in the coupling's effect on the formation energy.", "The hull is built from a list of measured and predicted phases of these elements, in the same method. Most of those were relaxed by a learned potential and then loosely by DFT, which in a few left the potential's cell as it was.", "Without spin–orbit coupling, which lowers free atoms of Tl, Pb, Bi and Po, the cohesive energy is too high.", "The density takes Po's mass number as 209.", "Our list of phases has no other structure of this formula, so none was compared.", "Nearly all the compounds of Po from which the hull is built are copies of like elements' compounds, so a missing competing phase is likelier than usual.", "Polonium has no stable isotope, so this crystal is radioactive."], "caution": "Some of these results are doubtful; see the notes after them.", "values": {"formation_energy_eV_per_atom": -0.547, "energy_above_hull_meV_per_atom": 0, "cohesive_energy_eV_per_atom": 3.31, "band_gap_eV": 1.65, "gap_is_direct": false, "least_direct_gap_eV": 1.93, "density_g_per_cm3": 5.96, "volume_Å3_per_atom": 26.45, "magnetic_order": "none", "formation_energy_with_spin_orbit_eV_per_atom": -0.558, "band_gap_with_spin_orbit_eV": 1.69, "least_direct_gap_with_spin_orbit_eV": 2.2, "dimensions_of_bonding": 3, "is_polar": false, "nearest_neighbours_Å": {"Ga–Se": 2.43, "Po–Se": 2.89}, "neighbours": {"Ga": "4 Se at 2.43 Å [GaSe₄ tetrahedron, angles 98 to 116°]", "Po": "4 Se at 2.89 Å [PoSe₄ square]", "Se": "2 Ga at 2.43 Å (82° apart) and 1 Po at 2.89 Å"}, "shortest_distances_of_other_pairs_Å": {"Ga–Ga": 3.2}, "lowest_mixture_of_other_formulas": [{"formula": "Ga2Se3", "space_group": "Cc", "share_of_atoms": 0.714, "formation_energy_eV_per_atom": -0.694, "structure_is_from": "the Materials Project"}, {"formula": "Po2Se3", "space_group": "Pnma", "share_of_atoms": 0.179, "formation_energy_eV_per_atom": -0.067, "structure_is_by_analogy": true}, {"formula": "Po2Se", "space_group": "P6_3mc", "share_of_atoms": 0.107, "formation_energy_eV_per_atom": -0.053, "structure_is_by_analogy": true}], "energy_above_that_mixture_meV_per_atom": -33}, "structure": {"cell": {"a": 7.609, "c": 6.396}, "sites": [["Ga", "4d", 0, 0.5, 0.25], ["Po", "2a", 0, 0, 0], ["Se", "8h", 0.1765, 0.3368, 0]], "relaxed_in": "r²SCAN+rVV10", "before_relaxation": {"source": "a guess, made by putting other elements into another crystal's structure, with its cell estimated from like compounds, by learned potentials and a fit to DFT's volumes", "space_group": "I4/m", "cell": {"a": 7.732, "c": 6.436}, "sites": [["Ga", "4d", 0, 0.5, 0.25], ["Po", "2a", 0, 0, 0], ["Se", "8h", 0.17, 0.3352, 0]]}}, "notes_on_the_results": {"notes": ["Through its 4 Se, Ga shares edges with 2 Ga, and corners with 4 Po. Through its 4 Se, Po shares corners with 8 Ga.", "The formation energy is relative to α-Ga, simple cubic Po and trigonal Se.", "The relaxed crystal is itself among the listed phases, one built by analogy with a form of Ga₂TeSe₄.", "No moments survive from a start with parallel spins.", "The band gap is indirect, from a point near k = (0, 0, 0.5) to a point near k = (0.27, 0.16, 0). The least direct gap lies at a point near k = (0, 0, 0.53). Here k is in the reciprocal axes of the conventional cell.", "Spin–orbit coupling narrows the gap in r²SCAN+rVV10 little, if at all. In our tests on such compounds of Pb, Bi or Po, that gap was typically 20 to 30% narrower than HSE06's, which may itself be too wide."]}, "run_times": {"relaxation_and_ground_state": ["The learned potential PET-MAD, first guess at the structure, which DFT may not use (7 atoms): 13 s on 4 vCPUs (AMD EPYC).", "Our DFT code, r²SCAN+rVV10 single point, 3 runs (7 atoms): from 9 s (32 k-points) to 26 s (45 k-points, spin-polarised) on 4 vCPUs (Intel Xeon), summing to 56 s.", "Our DFT code, r²SCAN+rVV10 relaxation (7 atoms, 45 k-points, 8 steps): 61 s on 4 vCPUs (Intel Xeon).", "Our DFT code, r²SCAN+rVV10 single point with band energies, 3 runs (7 atoms, 45 k-points): from 16 s (bands at 15 k-points) to 19 s (bands at 56 k-points) on 4 vCPUs (Intel Xeon), summing to 52 s.", "Our DFT code, r²SCAN+rVV10+SOC single point with band energies (7 atoms, 32 k-points, bands at 11 k-points): 47 s on 4 vCPUs (Intel Xeon).", "Together these used 15 vCPU-minutes."]}}